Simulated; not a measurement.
{"material": "amorphous Ge₃₆As₁₈Te₄₆", "nominal_atomic_percent": {"As": 18.0, "Ge": 36.0, "Te": 46.0}, "how_its_cells_were_made": "A learned potential (a NEP) cooled 6 melts of about 100 atoms (starting temperature 1200 K) at 0.7 K/ps, under 0.3 GPa, and another, PET-MAD, annealed them. VASP, in r²SCAN+rVV10 without spin, then relaxed each glass's atoms and volume at 0 K. The melts were cooled under a load, which was chosen to bring six trial glasses near their measured densities. So fast a quench leaves more disorder than a real glass has, and the composition may really crystallise or unmix.", "cell": "Number 1 of 6. One cell's values scatter about the glass's.", "atoms_in_the_cell": {"As": 18, "Ge": 36, "Te": 46}, "structure": {"method": "A learned potential's quench, last relaxed in r²SCAN+rVV10 by our DFT code.", "cubic_cell_side_angstrom": 14.478, "positions_angstrom": {"As": [[11.98, 10.28, 8.3], [6.68, 10.25, 4.85], [8.18, 6.83, 9.09], [4.98, 7.6, 6.8], [2.5, 0.67, 6.85], [10.94, 1.69, 2.45], [6.07, 5.7, 9.74], [11.42, 8.28, 13.15], [11.98, 6.92, 0.67], [4.38, 9.75, 5.66], [9.55, 12.19, 6.27], [13.8, 2.6, 14.24], [9.38, 13.92, 4.54], [11.51, 0.73, 4.71], [0.51, 4.78, 14.3], [6.47, 6.56, 3.69], [0.8, 5.28, 11.9], [5.96, 0.14, 8.97]], "Ge": [[5.84, 11.33, 2.8], [0.91, 10.83, 1.59], [5.72, 7.3, 11.65], [3.93, 13.33, 5.86], [10.27, 13.68, 8.08], [10.08, 2.41, 5.9], [7.2, 4.88, 5.28], [9.55, 9.45, 2.27], [8.47, 4.89, 13.5], [6.68, 11.37, 11.82], [3.54, 2.69, 5.91], [0.84, 0.69, 12.05], [2.73, 3.51, 14.32], [13.8, 9.13, 13.33], [8.89, 6.03, 6.8], [5.37, 5.9, 1.41], [14.07, 13.15, 2.62], [0.99, 2.97, 11.06], [10.18, 12.61, 10.32], [3.51, 0.71, 9.06], [5.18, 3.24, 12.82], [9.94, 12.24, 2.74], [7.5, 10.95, 14.17], [10.96, 5.08, 3.82], [13.4, 11.86, 7.04], [7.05, 12.31, 6.17], [2.87, 9.04, 13.38], [1.64, 5.23, 8.48], [0.59, 9.88, 4.62], [11.36, 2.07, 10.81], [4.2, 6.25, 4.6], [11.75, 7.33, 4.63], [13.85, 8.54, 8.6], [6.46, 13.84, 11.32], [12.99, 5.17, 10.95], [13.26, 2.51, 2.2]], "Te": [[1.41, 0.94, 0.18], [13.52, 4.89, 3.12], [5.22, 12.23, 8.17], [12.69, 11.6, 4.51], [8.71, 10.45, 10.43], [6.58, 3.61, 0.7], [6.97, 8.91, 8.07], [1.43, 11.23, 6.91], [0.9, 8.09, 0.76], [7.81, 7.5, 13.14], [11.31, 4.19, 12.68], [9.58, 6.42, 1.6], [0.28, 1.01, 3.75], [11.82, 7.05, 9.65], [12.77, 0.19, 12.12], [12.78, 14.29, 7.73], [3.03, 4.57, 2.41], [2.96, 11.97, 0.27], [9.74, 8.38, 5.91], [7.41, 3.81, 11.0], [5.63, 3.77, 7.12], [4.32, 2.31, 3.41], [14.01, 7.62, 5.96], [5.19, 0.51, 13.23], [8.29, 2.91, 4.06], [4.74, 9.73, 11.04], [5.99, 9.32, 1.1], [3.52, 12.59, 2.99], [13.49, 3.09, 9.29], [13.64, 11.58, 14.14], [3.77, 6.4, 13.12], [12.57, 11.49, 10.54], [7.51, 13.01, 1.49], [6.25, 0.14, 5.26], [1.55, 4.35, 5.97], [3.28, 8.61, 3.54], [11.61, 13.89, 1.31], [10.19, 10.48, 14.24], [3.33, 3.26, 9.88], [11.15, 4.63, 6.93], [3.04, 7.54, 8.57], [0.97, 9.04, 11.32], [9.07, 1.49, 8.15], [2.08, 13.49, 10.49], [12.24, 8.92, 2.5], [9.02, 14.31, 12.0]]}}, "density": {"method": "The volume that VASP's r²SCAN+rVV10 gave after the learned potential's quench.", "known_error": "It was about 4% under the measured density in 32 chalcogenide glasses and films.", "g_per_cm3": 5.38}, "thermal_conductivity": {"method": "Calculated by the harmonic theory of Allen and Feldman, in r²SCAN+rVV10 without spin, by our plane-wave PAW DFT code. That relaxed the cell's atoms again at its volume, to 0.003 eV/Å, and found its force constants by perturbation theory, at 300 eV and Γ. They were interpolated to 4×4×4 wavevectors, with the long-ranged forces of the Born charges. A mode's diffusivity sums its couplings to the others by the heat flux, and we gave that sum's delta function a Gaussian's standard deviation of 0.34 meV, which is four spacings of the lower half of the modes. The modes have Bose–Einstein statistics, and the structure is frozen at every temperature. Anharmonicity, the long free paths of sound waves, any electrons' heat and a film's interfaces are left out.", "known_error": "It usually reads low, and it failed its check on changes. For about 35 chalcogenide glasses and films at room temperature, it gave a median of about 0.75 of the measured value, and 0.6 to 1.15 for eight in ten. Most bulk selenides read about 0.7, as did Ge₂Sb₂Te₅, the best-measured film, while one laboratory's films and two Te-rich glasses mostly read high. It followed the changes among bulk Ge–Ga–Se glasses, but among like tellurides it did worse than assuming none. Other temperatures are unchecked, and many such glasses soften or crystallise below 600 K.", "at_300_k_w_per_m_k": 0.159, "along_x_y_and_z_at_300_k_w_per_m_k": [0.153, 0.155, 0.17], "by_temperature_w_per_m_k": {"100 K": 0.147, "150 K": 0.154, "200 K": 0.157, "250 K": 0.158, "300 K": 0.159, "400 K": 0.16, "500 K": 0.16, "600 K": 0.16}}, "dielectric_response": {"method": "Perturbation theory in r²SCAN+rVV10 by our DFT code, on one shifted k-point, with the ions' part from the harmonic modes at Γ. One soft mode can dominate that part in a cell.", "known_error": "These weren't checked against measurements, and defect levels in a quenched cell's gap can inflate them. In 99 chalcogenide cells the electronic constant was a median 6% above that of a method in VASP, and the static one 9%. In this cell, the program warned that the k-points may be too few for this response.", "electronic_dielectric_constant": 19.7, "static_dielectric_constant": 32.1, "mean_born_charges_e": {"As": -0.05, "Ge": 2.09, "Te": -1.62}}, "run_times": ["r²SCAN+rVV10 relaxation, perturbation theory with a field and Allen–Feldman sums in our DFT code (100 atoms): 1,196 s on 16 vCPUs (AMD EPYC)."]}